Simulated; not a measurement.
{"formula": "Sr4Zr4O11", "space_group": "Pm", "property": "lattice thermal conductivity", "of": {"temperature_K": 600}, "method": {"name": "the phonons' Boltzmann equation with three-phonon, four-phonon and isotope scattering, and wave-like tunnelling between branches, on forces from r²SCAN", "program": "The DFT code, phono3py 4.13 and FourPhonon 1.3, with our own scripts for the force constants", "known_error": "In our tests near 300 K, some in PBEsol, crystals that were too anharmonic for this method or had imaginary modes came out at 0.3 to 4 times the measured value."}, "notes": ["The crystal is taken as perfectly ordered, and any mixing of its elements on one kind of site, as in a solid solution, would usually lower the conductivity, and greatly if their masses differ widely.", "An element's sites are numbered in the order in which the structure lists them.", "Wavevectors q are in the reciprocal axes of the conventional cell."], "caution": "Some of these results are doubtful; see the notes after them.", "values": {"conductivity_W_per_m_K": null}, "structure": {"cell": {"a": 5.8, "b": 8.219, "c": 5.841, "beta": 90.09}, "sites": [["Sr", "1a", 0, 0, 0], ["Sr", "1a", 0.4911, 0, 0.5046], ["Sr", "1b", 0.4974, 0.5, 0.4575], ["Sr", "1b", 0.9775, 0.5, 0.942], ["Zr", "2c", 0.4949, 0.2492, 0.9752], ["Zr", "2c", 0.9938, 0.2507, 0.4728], ["O", "1a", 0.5713, 0, 0.9492], ["O", "1a", 0.9277, 0, 0.4508], ["O", "1b", 0.0622, 0.5, 0.492], ["O", "2c", 0.2116, 0.2134, 0.7583], ["O", "2c", 0.2835, 0.2164, 0.2567], ["O", "2c", 0.7112, 0.2834, 0.6877], ["O", "2c", 0.7797, 0.2866, 0.1867]], "relaxed_in": "r²SCAN", "starting_structure": "a calculated one from the Open Quantum Materials Database"}, "ground_state": {"method": "r²SCAN", "program": "dft", "energy_above_hull_meV_per_atom": 57, "magnetic_order": "none"}, "notes_on_the_results": {"notes": ["The conductivity isn't settled, since at 600 K the calculated widths of its phonons are on average 8.7% of their frequencies, and we trust this perturbation theory only up to 8%. The fitted force constants give no imaginary phonon.", "The solution itself came to 1.73 W/(m K), as a mean over directions. That and the figures below may be far off, and count as no values. In our tests, crystals that were too anharmonic mostly came out at 0.4 to 0.9 times their measured conductivities, but CuI at 4 times. The force constants were fitted to the forces in 142 randomly displaced supercells, without the long-range forces of Born charges, for which the crystal's gap in r²SCAN is too narrow.", "By direction, the solution came to 1.89 W/(m K) along a, 1.48 along b and 1.82 along c.", "The heat capacity is 2.68 MJ/(m³ K). In displacements as large as classical thermal motion's, the cubic forces are 22% of the harmonic ones. The strongest bonds set that figure, which says little of a loosely held atom. Over all the modes, most of which carry little heat, the phonons' widths are on average 8.7% of their frequencies. Four-phonon collisions make 18% of the scattering of those that carry the heat.", "Half of the heat is carried by phonons below 66 cm⁻¹, and nine tenths below 499, in a spectrum that reaches 775. Half is carried by free paths of over 4.8 nm, in modes that hold 0.76% of the heat capacity. Half is carried by phonons that are faster than 3.0 km/s, and half by those that live longer than 1.6 ps. These medians follow whichever modes still carry the heat, so more scattering can raise them.", "By frequency, in steps of 100 cm⁻¹ from zero, the shares of the heat are 60, 15, 7, 5, 3, 4 and 5%, with 1% above 700. By branch, counted from the lowest at each wavevector, the first 6 carry 17, 24, 17, 1, 0 and 0%, and the other 51 together 40%.", "These are the 8 modes with the largest shares of the heat on this mesh of 405 wavevectors, each with its number of equivalent wavevectors, its frequency, speed and lifetime, and their joint share: branch 3 at q = (0, 1/5, 0), ×2, 50 cm⁻¹, 5.5 km/s, 6.1 ps, 3.5%; branch 3 at q = (1/9, 1/5, 0), ×4, 66 cm⁻¹, 5.6 km/s, 3.5 ps, 3.2%; branch 3 at q = (1/9, 0, 0), ×2, 45 cm⁻¹, 6.5 km/s, 5.4 ps, 3.2%; branch 2 at q = (1/9, 0, 0), ×2, 23 cm⁻¹, 3.6 km/s, 14 ps, 2.6%; branch 3 at q = (0, 0, 1/9), ×2, 43 cm⁻¹, 6.4 km/s, 4.0 ps, 2.3%; branch 1 at q = (0, 0, 1/9), ×2, 23 cm⁻¹, 3.7 km/s, 12 ps, 2.2%; branch 1 at q = (0, 1/5, 0), ×2, 28 cm⁻¹, 3.4 km/s, 9.2 ps, 2.0%; branch 3 at q = (0, 1/5, 1/9), ×4, 65 cm⁻¹, 5.3 km/s, 2.2 ps, 1.9%. The modes nearest Γ also stand for the longer waves that the mesh misses, so their shares, and those of the lowest frequencies, depend on the mesh. The four-phonon rates are sampled at random, so the lifetime and share of a mode that is scattered mostly that way can be far off.", "It would be 12% higher without four-phonon scattering, the same with one isotope of each element, and the same by relaxation times, which treat every collision as resisting the flow. Tunnelling between modes gives 50% of it, or 0.87 W/(m K), which is left out of the shares of the heat above. Our own correction for the longest sound waves, which phono3py's mesh samples poorly, gives 7% of the conductivity. In grains of 100 nm, whose walls scatter every phonon, it is 1.63 W/(m K), or 94% as much. Of the heat in those grains, tunnelling aside, half is carried below 73 cm⁻¹ and nine tenths below 512, and the lowest three branches carry 53%. With the bulk crystal's tunnelling, the conductivity within such a grain is 1.78 W/(m K) along a, 1.38 along b and 1.73 along c. Tunnelling isn't calculated again for the mean values without four-phonon scattering, with one isotope of each element and in grains, but is held at 0.87 W/(m K).", "By the fitted force constants, the lowest optical mode at Γ is 87 cm⁻¹, with 64% of its kinetic energy on Sr (23% on Sr3 and 21% on Sr1) and 29% on O (10% on O7); and the lowest mode of the waves that double the cell, at q = (0, 1/2, 0), is 54 cm⁻¹, with 53% of its kinetic energy on Sr (35% on Sr3 and 12% on Sr4), 33% on Zr (20% on Zr1 and 13% on Zr2) and 14% on O.", "At 600 K its phonons are strongly damped. Heat then also shifts their frequencies, which is left out, and can change the value by a third or more.", "A separate calculation of its harmonic spectrum, by frozen waves, found no imaginary mode at its own wavevectors.", "The remaining notes are on the crystal's structure and ground state.", "In r²SCAN, a gap as narrow as this crystal's is often half the real one, or less."]}, "run_times": {"this_property": ["Drawing of randomly displaced supercells: 3 s on 4 vCPUs (AMD EPYC).", "r²SCAN single point, 146 runs: from 23 s (57 atoms, 18 k-points) to 2.0 min (95 atoms, 36 k-points) on 16 vCPUs (AMD EPYC), summing to 2.1 h.", "phono3py and FourPhonon, phonon Boltzmann transport with three-phonon scattering and randomly sampled four-phonon processes, after a fit of force constants to given forces (19 atoms, 405 three-phonon q-points): 14 min on 16 vCPUs (AMD EPYC).", "Together these used 38 vCPU-hours."]}}